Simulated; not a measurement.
{"formula": "Ag4Zn3", "space_group": "P6/mmm", "property": "orbital make-up of the electronic states", "method": {"name": "r²SCAN, with Löwdin's projections of the states", "program": "our DFT code", "known_error": "In our tests on 61 crystals, our DFT code and VASP agreed within 0.05 eV on a centre and 1 point on a share nine times in ten, but another choice of orbitals often changes a share by 10 to 60% of itself, and typically moves a centre by 0.1 eV, or by 0.3 for an early metal's d and 0.7 for a metal's p."}, "notes": ["Our DFT code projects the states on free atoms' orbitals, made orthogonal by Löwdin's method, and our own script averages over energy, so counts and shares are approximate.", "A shell's centre is the mean energy of the middle 80% of its filled states, over all its element's atoms, and its marks are the means around their 10% and 90% points. Its count includes its share of the bonds, so a formally empty shell has one too.", "In our tests against measurement (in arXiv:1505.05245 and arXiv:2007.11150), r²SCAN put the d states of Zn and Cd 1.6 to 3.2 eV too high.", "Energies are from the Fermi level, and states are counted down to −12 eV, or −17 for Zn 3d. A shell may have gaps between its marks, so its centre is a mean and needn't be a level. Weight in a distant band can pull a mark far out, and the centre too.", "Densities of states are of both spins, and are converged to about 5%, except beside narrow peaks and in dips. Those at the Fermi level are averaged over about 0.1 eV, so beside a steep edge they take in its tail."], "caution": "Some of these results are doubtful; see the notes after them.", "structure": {"cell": {"a": 4.951, "c": 5.304}, "sites": [["Ag", "2c", "1/3", "2/3", 0], ["Ag", "2e", 0, 0, 0.2454], ["Zn", "3g", 0.5, 0, 0.5]], "relaxed_in": "r²SCAN", "starting_structure": "a calculated one from the Alexandria database"}, "values": {"filled_shells": {"Ag 4d": {"electrons_per_atom": 9.9, "centre_eV": -4.8, "lower_mark_eV": -6.1, "upper_mark_eV": -3.6}, "Zn 3d": {"electrons_per_atom": 10.0, "centre_eV": -7.81, "lower_mark_eV": -8.5, "upper_mark_eV": -7.1}}, "states_at_the_fermi_level_per_eV_per_atom": 0.36, "mean_states_per_eV_per_atom_in_ranges_from_the_fermi_level": {"−1.5 to 0 eV": 0.28, "−0.3 to 0 eV": 0.35, "0 to 0.3 eV": 0.35, "0 to 1.5 eV": 0.19}, "shares_at_the_fermi_level_percent": {"Ag 4d": 7, "Zn 3d": 1, "the rest": 92}, "states_at_the_fermi_level_per_eV_per_atom_of_its_element": {"Ag 4d": 0.046, "Zn 3d": 0.008}}, "ground_state": {"method": "r²SCAN", "program": "our DFT code", "energy_above_hull_meV_per_atom": 52, "magnetic_order": "none"}, "notes_on_the_results": {"notes": ["Within 1.5 eV of the Fermi level the density of states, per eV and atom and averaged over about 0.1 eV, is highest (0.36) at −0.05 eV. Within 1.5 eV of the Fermi level it is lowest (0.086) at +1.25 eV.", "The rest of the states lies in shells that aren't named, such as most elements' outer s, or in no orbital, as between the atoms. At the Fermi level it is so large that the named shells are a poor description. Most metals' empty p shells aren't projected on, so their neighbours' counts and shares take in part of that weight.", "The remaining notes are on the crystal's structure and ground state.", "Another structure of this formula, one from Alexandria in space group I4/mmm, lies 28 meV per atom below the crystal."]}, "run_times": {"this_property": ["Our DFT code, r²SCAN single point with density of states (7 atoms, 448 k-points, 2,925-point k-mesh for the density of states): 17 s on 4 vCPUs (AMD EPYC)."]}}